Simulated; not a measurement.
{"material": "perovskite SrTiO₃ with 1 In for Ti and 1 interstitial H in 8 formula units, in the lowest arrangement found, stress-free", "wanted": "its permittivity, soft modes and gap, as a capacitor's dielectric", "series": ["perovskite SrTiO₃ with 1 M for Ti and 1 interstitial H in 8 formula units, in the lowest arrangement found, stress-free: M changes", "perovskite SrTiO₃ with 1 In for Ti in 8 formula units, made neutral, in the lowest arrangement found, stress-free: what makes it neutral changes", "perovskite SrTiO₃ with n times 1 In for Ti and 1 interstitial H, in the lowest arrangement found, stress-free: the share changes", "perovskite ATiO₃ with 1 In for Ti and 1 interstitial H in 8 formula units, in the lowest arrangement found, stress-free: A changes", "perovskite SrMO₃ with 1 In for M and 1 interstitial H in 8 formula units, in the lowest arrangement found, stress-free: M changes"], "method": "Plane-wave PAW DFT in VASP 6.6.1 (a patched build, r10), at 0 K and without spin, in a neutral periodic cell, Sr₈Ti₇InHO₂₄. It has a cutoff of 600 eV, mostly the GW potentials, a correction for Pulay stress, and 8 k-points, moved a quarter of a step off Γ. The learned potential PET-MAD relaxed all 4 distinct arrangements of the added and missing atoms. It then searched for distortions from 37 shaken starts, and PBEsol relaxed its lowest 3 minima and went on from the lowest. Each functional relaxed the atoms and the lattice itself, and went on downhill wherever a vibration at Γ was unstable, alone or with a strain, whose stiffness was taken from the learned potential. So only distortions with this cell's period were tried. Force constants are by central differences: along all 120 directions in PBEsol, and along the soft and polar ones (22 in r²SCAN+rVV10 and 26 in the LDA) in the others, with PBEsol's between the rest. Optical permittivities and Born charges are by perturbation theory, which VASP doesn't have for meta-GGAs. So each permittivity that is labelled r²SCAN+rVV10 has that functional's structure and forces, but PBEsol's optical part and Born charges on that structure. For fields of 1 MV/cm, the atoms are relaxed at fixed strain under the field's forces on their zero-field Born charges, with the symmetry that the field leaves. Gaps are on a finer mesh through Γ. A hybrid's is for the r²SCAN+rVV10 structure, as PBEsol's gap there plus the hybrid's change from it on a coarse mesh. The dielectric-dependent hybrid is PBE0 with its share of exact exchange set to 1 over PBEsol's mean optical permittivity there.", "definitions": "Permittivities are relative and at fixed strain, for one domain with classical ions at 0 K, and have no part from moving walls, hopping defects or carriers. a, b and c are the conventional axes of the ideal perovskite structure, as this cell deforms them. Where it shears them, values along a, b and c are along the three perpendicular directions that lie nearest to them. A mean is a third of the trace. A numerical range is for every force constant being 0.1 eV/Å² stiffer or softer, and a permittivity is given as over a value where a direction that carries a dipole is too flat to resolve. The permittivity between two fields is the change in electric displacement over the change in field, each applied to the relaxed cell. An axis's soft mode is the lowest transverse vibration that gives at least a tenth of the ions' permittivity along it, or else the one that gives most. Where several give about a tenth, a slight change in the forces can change which that is. A negative frequency is an imaginary one. A polar distortion is one that allows a polarisation which the ions on their ideal sites wouldn't, and may be only a dopant's off-centring. Shifts are from the nearest ideal sites, less the anions' mean shift. Their polarisation has no part from the electrons, and includes that of the atoms that move around a dopant or vacancy, which isn't ferroelectricity. Space groups hold within 0.012 Å, and coordinations are Hoppe's effective ones. A cell's framework is the bonds of the cations on Ti's sites, up to 1.3 times each one's mean length. The cell counts as its phase while it keeps most of the ideal framework's bonds, gains few others, and keeps roughly its shape, so it may be tilted, distorted, or rebuilt around a dopant.", "known_errors": ["Against measurements, where the first method is judged by marks that were set beforehand. In these checks alone, a cell with any polar distortion counts as having a 1/ε of 0, since none of the measured crystals is ferroelectric.", "1/ε of titanates and KTaO₃ at room temperature, in r²SCAN+rVV10, PBEsol and the LDA: 5 values are off by a mean 46%, 61% and 32%, or with signs −43%, −61% and −12% (mark 20%). That misses. Scored again afterwards, with each polar cell's own permittivity: 5 values are off by a mean 36%, 42% and 32%, or with signs −33%, −41% and −12%.", "1/ε of rutile, titanates and BaZrO₃ under 50 K, in r²SCAN+rVV10, PBEsol and the LDA: 6 values are off by a mean 32%, 49% and 31%, or with signs −27%, −49% and −2.7% (mark 20%). That misses.", "1/ε between undoped oxides or their axes, in r²SCAN+rVV10, PBEsol and the LDA: 20 changes are off by 23%, 24% and 26% of their mean size (mark 50%); the sign is right in 20, 20 and 20 of 20 (mark 80%). That passes. Scored again afterwards, with each polar cell's own permittivity: 20 changes are off by 24%, 26% and 26% of their mean size; the sign is right in 20, 19 and 20 of 20.", "1/ε with doping or alloying, in rutile, perovskites and MgO, where Al in rutile has only a sign, in r²SCAN+rVV10, PBEsol and the LDA: 7 changes are off by 132%, 122% and 136% of their mean size (mark 50%); the sign is right in 8, 5 and 7 of 10 (mark 80%). That misses. Scored again afterwards, with each polar cell's own permittivity: 7 changes are off by 62%, 72% and 63% of their mean size; the sign is right in 8, 6 and 7 of 10.", "Whether a crystal, alloy or strained film is ferroelectric when cold, in r²SCAN+rVV10, PBEsol and the LDA: it's right in 17, 15 and 17 of 19 (mark 80%). That passes.", "SrTiO₃'s permittivity between ±1 MV/cm at room temperature, from a fit that is probably extrapolated, and which of two directions in rutile a field lowers more, in r²SCAN+rVV10, PBEsol and the LDA: 1 value is off by 39%, 54% and 17%, or with signs 39%, 54% and 17% (mark 30%); the sign is right in 1, 1 and 1 of 1 (mark 100%). That misses.", "Undoped oxides' soft modes at room temperature, in r²SCAN+rVV10, PBEsol and the LDA: 11 values are off by a mean 17%, 27% and 15%, or with signs −14%, −27% and −9% (mark 15%). That misses.", "Undoped oxides' lattice constants at room temperature, in r²SCAN+rVV10, PBEsol and the LDA: 12 values are off by a mean 0.2%, 0.3% and 1.2%, or with signs −0.2%, −0.3% and −1.2% (mark 0.5%). That passes.", "Undoped oxides' optical permittivity, which for the first method is PBEsol's on its structure, in r²SCAN+rVV10, PBEsol and the LDA: 7 values are off by a mean 15%, 16% and 15%, or with signs 15%, 16% and 15% (mark 10%). That misses.", "Undoped oxides' gaps, mostly optical ones, in HSE06, the dielectric-dependent hybrid, r²SCAN+rVV10, PBEsol and the LDA: 18 values are off by a mean 8%, 6%, 29%, 42% and 40%, or with signs −2.6%, 3.0%, −29%, −42% and −40% (mark 10%); 11 changes are off by 38%, 20%, 38%, 48% and 43% of their mean size (mark 50%); the sign is right in 10, 11, 10, 9 and 10 of 11 (mark 80%). That passes.", "Undoped SrTiO₃ is slightly ferroelectric here in r²SCAN+rVV10 and PBEsol, but not in the LDA, so a change that undoes this can raise its permittivity. The real crystal isn't polar even when cold, because of its ions' quantum motion, which is left out here.", "A ferroelectric cell's permittivity is that of one frozen domain. So a dopant or strain that makes it more polar can lower it here, and yet raise it at room temperature, by bringing the Curie point nearer. No such permittivity has a check against measurements.", "A finer k-mesh moved a soft mode's force constant by up to 0.1 eV/Å² in rutile, anatase and SrTiO₃, which is about 3% of a permittivity of 100, and 30% of one of 1,000. Equivalent axes can differ by as much. Four cases were repeated whole on finer meshes, which moved their gaps by under 1%.", "In the first 63 repeats in Quantum ESPRESSO, with other potentials, PBEsol's 1/ε differed by a median 3%. Soft crystals differed more: KTaO₃'s permittivity was about 330 here and 2,500 there, and BaO's 109 and 75.", "A doped cell is one arrangement, and not an average over them. So the arrangement, and the cell's shape, can decide the sign of a change, and of a trend with the share.", "The learned potential slightly favours polar forms. Of the first 135 cells that were searched again from another seed, two ended lower, by 1 and 4 meV per formula unit. "], "doubts": ["Some of these results are doubtful; see the notes after them."], "static_permittivity_along_a_b_c": {"r²SCAN+rVV10": [35.4, 79.2, 143], "PBEsol": [35.4, 84.4, 177], "LDA": [50.5, 76.2, 109]}, "mean_static_permittivity": {"r²SCAN+rVV10": 85.9, "PBEsol": 98.8, "LDA": 78.5}, "optical_permittivity_along_a_b_c": {"PBEsol on the r²SCAN+rVV10 structure": [5.4, 5.69, 5.44], "PBEsol": [5.39, 5.68, 5.44], "LDA": [5.58, 5.78, 5.51]}, "along c (the most polarisable axis in PBEsol)": {"static_permittivity's_numerical_range": {"r²SCAN+rVV10": [131, 161], "PBEsol": [156, 227], "LDA": [102, 120]}, "permittivity_between_fields_of_±1_MV_per_cm": {"r²SCAN+rVV10": 98.6, "PBEsol": 109, "LDA": 89.4}, "polarisation_gained_in_each_field_uC_per_cm2": {"r²SCAN+rVV10": [7.97, 9.32], "PBEsol": [8.78, 10.35], "LDA": [7.51, 8.15]}, "energy_stored_in_each_field_J_per_cm3": {"r²SCAN+rVV10": [3.35, 3.92], "PBEsol": [3.6, 4.17], "LDA": [3.39, 3.75]}}, "soft_mode_along_a_b_c_per_cm": {"r²SCAN+rVV10": [270, 124, 87], "PBEsol": [233, 117, 78], "LDA": [206, 124, 103]}, "its_share_of_the_ions'_permittivity": {"r²SCAN+rVV10": [0.19, 0.13, 0.22], "PBEsol": [0.11, 0.16, 0.12], "LDA": [0.23, 0.15, 0.18]}, "the_cell's_lowest_and_highest_optical_vibration_per_cm": {"PBEsol": [45, 2680]}, "gap_eV": {"r²SCAN+rVV10": 2.43, "PBEsol": 2.05, "LDA": 2.0, "HSE06": 3.57, "dielectric-dependent hybrid": 3.68}, "dielectric-dependent_hybrid's_share_of_exact_exchange": 0.181, "space_group": {"r²SCAN+rVV10": "P1, with a polar distortion", "PBEsol": "P1, with a polar distortion", "LDA": "P1, with a polar distortion"}, "a_b_c_A": {"r²SCAN+rVV10": [4.019, 3.882, 3.917], "PBEsol": [4.02, 3.874, 3.907], "LDA": [3.969, 3.837, 3.869]}, "angles_deg": {"r²SCAN+rVV10": [90.1, 90.0, 90.0], "PBEsol": [90.2, 90.0, 90.0], "LDA": [90.2, 90.0, 90.0]}, "volume_per_formula_unit_A3": {"r²SCAN+rVV10": 61.11, "PBEsol": 60.83, "LDA": 58.93}, "mean_polar_shift_of_Ti_along_a_b_c_A": {"r²SCAN+rVV10": [0.112, -0.041, 0.006], "PBEsol": [0.116, -0.044, 0.005], "LDA": [0.086, -0.035, 0.002]}, "polarisation_of_the_ions'_shifts_by_formal_charges_uC_per_cm2": {"r²SCAN+rVV10": 15.6, "PBEsol": 16.4, "LDA": 13.0}, "mean_angle_at_the_anions_that_join_octahedra_deg": {"r²SCAN+rVV10": 167.6, "PBEsol": 166.6, "LDA": 166.7}, "what_explains_them_in_r²SCAN+rVV10": {"by_element": {"Sr": {"mean_bond_A": 2.713, "shortest_bond_A": 2.501, "coordination": 10.4, "largest_shift_A": 0.27, "mean_PBEsol_born_charge_along_a_b_c_e": [2.62, 2.49, 2.53]}, "Ti": {"mean_bond_A": 1.939, "shortest_bond_A": 1.841, "coordination": 5.5, "largest_shift_A": 0.18, "mean_PBEsol_born_charge_along_a_b_c_e": [5.93, 6.63, 6.2]}, "In": {"mean_bond_A": 2.126, "shortest_bond_A": 2.109, "coordination": 6.0, "largest_shift_A": 0.05, "mean_PBEsol_born_charge_along_a_b_c_e": [4.14, 4.1, 3.97]}, "O": {"largest_shift_A": 0.63, "mean_PBEsol_born_charge_along_a_b_c_e": [-2.79, -2.99, -2.83]}, "H": {"mean_bond_A": 0.99, "shortest_bond_A": 0.99, "coordination": 1.0, "largest_shift_A": 0.51, "mean_PBEsol_born_charge_along_a_b_c_e": [0.29, 1.33, 0.3]}}, "framework's_bonds": {"ideal": 48, "lost": 0, "new": 0}, "valence_edge": {"over_the_mean_potential_at_the_oxygen_cores_eV": 122.15, "elements'_shares": {"O": 0.97}}, "conduction_edge": {"over_the_mean_potential_at_the_oxygen_cores_eV": 124.57, "elements'_shares": {"Ti": 0.95}}}, "changes": {"from": "perovskite SrTiO₃, stress-free", "1000 over the mean static permittivity": {"r²SCAN+rVV10": 10.1, "PBEsol": 7.0, "LDA": 11.2, "methods_agree_on_the_sign": "yes"}, "the permittivity between fields of ±1 MV/cm along the most polarisable axis": {"r²SCAN+rVV10": -140.4, "PBEsol": -158.0, "LDA": -105.6, "methods_agree_on_the_sign": "yes"}, "the gap, in eV": {"r²SCAN+rVV10": 0.05, "PBEsol": -0.07, "LDA": 0.02, "HSE06": 0.08, "dielectric-dependent hybrid": 0.26, "methods_agree_on_the_sign": "no"}}, "r²SCAN+rVV10_structure": {"cell_A": [[8.039, -0.001, -0.001], [-0.001, 7.763, -0.009], [-0.001, -0.009, 7.834]], "fractional_positions": {"Sr": "0.9991 0.9955 0.0001; 0.9723 0.9928 0.5024; 0.9978 0.5057 0.0004; 0.9944 0.4962 0.5009; 0.5092 0.9958 0.9996; 0.5287 0.9946 0.5001; 0.5114 0.5054 0.0016; 0.5110 0.4961 0.5010", "Ti": "0.2623 0.2481 0.2353; 0.2644 0.2539 0.7623; 0.2615 0.7445 0.2526; 0.7619 0.2502 0.2480; 0.7618 0.2495 0.7542; 0.7598 0.7470 0.2500; 0.7489 0.7459 0.7532", "In": "0.2493 0.7528 0.7448", "O": "0.2503 0.3093 0.0015; 0.9940 0.2543 0.2469; 0.2492 0.0142 0.1981; 0.2453 0.1879 0.4982; 0.9920 0.2519 0.7544; 0.2467 0.0192 0.8032; 0.2457 0.7101 0.0152; 0.9920 0.7524 0.2524; 0.2466 0.5047 0.3037; 0.2469 0.8330 0.4838; 0.9849 0.7509 0.7478; 0.2451 0.4854 0.6898; 0.7438 0.2377 0.0016; 0.4932 0.2562 0.2502; 0.7454 0.0020 0.2618; 0.7479 0.2613 0.4994; 0.4959 0.2536 0.7512; 0.7466 0.0025 0.7389; 0.7480 0.7623 0.0024; 0.4964 0.7510 0.2522; 0.7461 0.5006 0.2369; 0.7473 0.7392 0.4979; 0.5116 0.7500 0.7490; 0.7473 0.4986 0.7641", "H": "0.2481 0.0604 0.4930"}}, "notes_on_the_results": {"doubts": ["In r²SCAN+rVV10, PBEsol and the LDA the cell is polar, so its permittivity may be a frozen ferroelectric's, and far from that at room temperature."]}, "run_times": ["a search with the learned potential PET-MAD (41 atoms): 299 s on 16 vCPUs (AMD EPYC).", "PBEsol relaxation in VASP, 5 runs (41 atoms): 270 to 1,825 s each on 32 vCPUs (AMD EPYC, Intel Xeon).", "PBEsol forces on displaced atoms in VASP, 15 runs (41 atoms): 1,267 to 3,171 s each on 32 vCPUs (AMD EPYC, Intel Xeon).", "r²SCAN+rVV10 relaxation in VASP, 2 runs (41 atoms): 1,277 to 2,032 s each on 32 vCPUs (AMD EPYC).", "PBEsol permittivity and Born charges by perturbation theory in VASP, 2 runs (41 atoms): 2,460 to 3,006 s each on 32 vCPUs (Intel Xeon).", "r²SCAN+rVV10 forces on displaced atoms in VASP, 10 runs (41 atoms): 986 to 1,802 s each on 32 vCPUs (AMD EPYC, Intel Xeon).", "r²SCAN+rVV10 relaxation under constant forces in VASP, 4 runs (41 atoms): 876 to 1,900 s each on 32 vCPUs (AMD EPYC, Intel Xeon).", "r²SCAN+rVV10 levels on a fine mesh in VASP (41 atoms): 696 s on 32 vCPUs (Intel Xeon).", "PBEsol relaxation under constant forces in VASP, 2 runs (41 atoms): 788 to 906 s each on 32 vCPUs (AMD EPYC).", "PBEsol levels on a fine mesh in VASP, 2 runs (41 atoms): 686 to 956 s each on 32 vCPUs (AMD EPYC).", "LDA relaxation in VASP (41 atoms): 846 s on 32 vCPUs (AMD EPYC).", "LDA forces on displaced atoms in VASP, 6 runs (41 atoms): 179 to 1,676 s each on 32 vCPUs (AMD EPYC, Intel Xeon).", "LDA permittivity and Born charges by perturbation theory in VASP (41 atoms): 1,886 s on 32 vCPUs (Intel Xeon).", "LDA relaxation under constant forces in VASP, 2 runs (41 atoms): 441 to 563 s each on 32 vCPUs (AMD EPYC).", "LDA levels on a fine mesh in VASP (41 atoms): 657 s on 32 vCPUs (Intel Xeon).", "HSE06 single point in VASP (41 atoms): 1,270 s on 32 vCPUs (AMD EPYC).", "dielectric-dependent hybrid single point in VASP (41 atoms): 1,400 s on 32 vCPUs (AMD EPYC)."]}